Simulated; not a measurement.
{"formula": "Cr5GeB2", "space_group": "I4/mcm", "property": "plasma frequency and Fermi velocity", "method": {"name": "r²SCAN", "program": "The DFT code and BoltzTraP2 26.3.1", "known_error": "In our tests on 28 metals, its plasma frequencies missed the measured ones by 13% in the median and were mostly too high, most of all in the magnets Fe and FeSn, at 1.7 and 2.6 times the measured."}, "notes": ["BoltzTraP2 interpolated the bands from 7021 irreducible k-points. The sums over the Fermi surface are at 300 K, without spin–orbit coupling. The plasma frequency is Drude's, unscreened. All electrons are taken to have one mean free path λ, which isn't calculated. Correlations that make electrons heavier are left out.", "These are the figures of the magnetic order that is given, and can change much with that order.", "The remaining notes are on the crystal's structure and ground state.", "r²SCAN puts the magnetic metals Cr, Fe and Co too low in energy beside many of their compounds, so one that has been made can seem unstable, most of all where that element is among its competing phases.", "r²SCAN can give a metal moments that are too large, or that the real one lacks, and can choose the wrong order."], "caution": "Some of these results are doubtful; see the notes after them.", "values": {"plasma_frequency_eV": 1.24, "rms_fermi_velocity_1e5_m_per_s": 1.75, "resistivity_times_mean_free_path_1e-16_ohm_m2": 63.0, "lowest_plasma_frequency_eV": 1.12, "highest_plasma_frequency_eV": 1.29, "resistivity_times_mean_free_path_along_best_axis_1e-16_ohm_m2": 59.2, "resistivity_times_mean_free_path_along_worst_axis_1e-16_ohm_m2": 72.2}, "structure": {"cell": {"a": 5.741, "c": 10.626}, "sites": [["Cr", "4c", 0, 0, 0], ["Cr", "16l", 0.1686, 0.6686, 0.1324], ["Ge", "4a", 0, 0, 0.25], ["B", "8h", 0.3821, 0.8821, 0]], "relaxed_in": "r²SCAN", "starting_structure": "a calculated one, made by putting other elements into a structure from the Materials Project or the Crystallography Open Database and relaxing it with the learned potential PET-OMat"}, "ground_state": {"method": "r²SCAN", "program": "dft", "energy_above_hull_meV_per_atom": 39, "magnetic_order": "antiferromagnetic"}, "notes_on_the_results": {"notes": ["The plasma frequency is 1.29 eV in the ab plane and 1.12 along c, with a root mean square of 1.24. On their own k-mesh, these sums have 0.21 states per eV and atom at the Fermi level.", "The resistivity times λ is 59.2 × 10⁻¹⁶ Ω m² in the ab plane and 72.2 along c, with a harmonic mean of 63.0.", "In this method it has few carriers, whose number rests on a slight overlap of the bands, so these figures are only rough."]}, "run_times": {"this_property": ["r²SCAN single point with band energies, 53 runs (32 atoms, 294 k-points, spin-polarised): from 38 s (bands at 30 k-points) to 3.5 min (bands at 305 k-points) on 16 vCPUs (AMD EPYC), summing to 1.9 h.", "BoltzTraP2, band interpolation and Boltzmann transport, 6 runs (32 atoms, 28 bands): from 5 s (30 irreducible k-points) to 71 s (2,601 irreducible k-points) on 4 vCPUs (AMD EPYC), summing to 1.9 min.", "BoltzTraP2, band interpolation and Boltzmann transport (32 atoms, 28 bands, 7,021 irreducible k-points): 6.3 min on 32 vCPUs (AMD EPYC).", "Together these used 34 vCPU-hours."]}}